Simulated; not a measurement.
{"formula": "NiZnSi", "space_group": "Pnma", "property": "optical response and colour of a metal", "method": {"name": "r²SCAN", "program": "dft", "known_error": "In our tests on 21 metals, its reflectance near 633 nm missed the measured one by 4 percentage points in the median, but by 19 to 28 in copper, TiN and AuAl₂, and in an earlier test by 38 in VN."}, "notes": ["The spectrum is that of independent particles, without local fields or spin–orbit coupling. The free electrons' damping isn't calculated, but taken as 0.1 eV. The transitions between bands are smeared by 0.1 eV, and their lifetimes, which would smooth peaks and dips, are left out.", "A reflectance is a flat surface's at normal incidence, and the colour is that of its mirror reflection in daylight. They and ε are means over polarisations. The film is free-standing and has that mean ε, and the sunlight is AM1.5G. The sphere is far smaller than the wavelength, and a value for a range is a mean over photon energy.", "The lowest plasmon is taken as the first energy at which ε₁ rises through zero with an ε₂ under 2, or under 5 if that zero is sharp. The strongest peak of energy loss can lie far higher. Over 8 eV ε₁ often grazes zero, so the plasmon can be many eV wide, and another zero could have counted. Its energy hasn't been tested against measurement."], "values": {"unscreened_plasma_energy_of_free_electrons_eV": 3.97, "least_unscreened_plasma_energy_over_polarisations_eV": 3.56, "polarisation_of_plasmon_and_onset": "along b", "lowest_plasmon_eV": 18.4, "interband_onset_eV": null, "reflectance_percent": {"450 nm": 48, "550 nm": 52, "633 nm": 55, "650 nm": 55}, "permittivity_at_633_nm": {"ε1": -1.8, "ε2": 23}, "interband_ε2": {"0.5 eV": 40, "0.75 eV": 63, "1 eV": 47, "1.25 eV": 32, "1.5 eV": 24, "2 eV": 22, "3 eV": 17, "5 eV": 11}, "plasmonic_quality_−ε1/ε2_at_633_nm": 0.08, "colour_CIELAB": {"L*": 77, "a*": 0, "b*": 4, "C*": 4}, "sunlight_absorbed_by_an_opaque_piece_percent": 42, "daylight_through_a_10_nm_film_percent": 24, "width_of_hyperbolic_range_eV": 0.0, "absorption_of_a_small_sphere_in_water_um2_per_um3": {"400 to 700 nm": 13, "700 to 1350 nm": 4.9}, "mean_interband_ε2_from_800_to_2500_nm": 43}, "structure": {"cell": {"a": 5.638, "b": 3.576, "c": 7.466}, "sites": [["Ni", "4c", 0.2175, 0.25, 0.1619], ["Zn", "4c", 0.4637, 0.25, 0.8474], ["Si", "4c", 0.3455, 0.25, 0.4607]], "relaxed_in": "r²SCAN", "starting_structure": "a calculated one from the Open Quantum Materials Database"}, "ground_state": {"method": "r²SCAN", "program": "dft", "energy_above_hull_meV_per_atom": 84, "magnetic_order": "none"}, "notes_on_the_results": {"notes": ["The free electrons' plasma energy is 3.97 eV (3.9 along a, 4.4 along b and 3.6 along c). The plasmon is given for light polarised along b, where the crystal conducts best. That polarisation's ε₁ first rises through zero at 0.53 eV, but with an ε₂ of 66 that is too damped to count as a plasmon. The lowest zero that is sharp, or has little loss, is the plasmon at 18.40 eV.", "Up to 8 eV, the mean ε₂ of the transitions between bands has a local peak of 65 at 0.8 eV. For light polarised along b, the ε₂ of the transitions between bands is already over 1 at 0.3 eV, the lowest energy that is looked at, so no onset is given. A clear window, in which it stays under 1 just above the plasmon, is looked for only where the plasmon lies under 5 eV.", "At 633 nm, by axis, ε is −7.8 + 38i along a, 0.50 + 15i along b and 1.8 + 16i along c. Depending on the polarisation, it reflects 67% along a, 49% along b and 48% along c, a contrast of 19 points.", "The absorption of a small sphere of it in water has no strong, clear peak between 0.5 and 5 eV, but rises to 48 μm² per μm³ by 5 eV. The sphere's plasmon needs ε₁ near −3.5 and a small ε₂.", "From 0.75 eV to 3.53 eV, ε₁ is negative for one polarisation and positive for another, and that is the widest of several such stretches. But to count as hyperbolic it has to be larger in size than ε₂ in both, and no such range is 0.05 eV wide. Within that stretch it comes nearest at 2.14 eV, where ε is −9.3 + 26i along a, 2.5 + 16i along b and 5.7 + 15i along c."]}, "run_times": {"this_property": ["r²SCAN single point with independent-particle optics (12 atoms, 400 k-points, 200-point k-mesh for the optics, 139 bands, k·p interpolation between the k-points): 3.8 min on 4 vCPUs (Intel Xeon)."]}}